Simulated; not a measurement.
{"molecule": "CO2", "what": "The cross section and rate for the ionisation of carbon dioxide by electrons, with its polarisability, in the gas", "formula": "CO2", "about": "Each species is calculated as one molecule in vacuum, in its lowest form found. Molecules are chosen to fill series, and some have never been made.", "series": ["The ions of CO2 and its sulfur analogues, in the gas", "The ions of MO2, in the gas"], "method": {"structure": "The lowest form found of the neutral, a singlet, from starts that the learned potential OrbMol-v2 proposed. It was relaxed in ωB97X-D3(BJ), in PySCF.", "cross_section": "The binary-encounter-Bethe (BEB) model of Kim and Rudd (Phys. Rev. A 50, 3954), a formula with no fitted constant, on the binding and kinetic energies of Hartree–Fock orbitals from PySCF 2.15.1. Those are in def2-TZVP. The level with the largest share (100%) of the orbital that ωB97X-D3(BJ)'s ion lacks is moved to ωB97M-V's vertical ionisation energy, as is any that lies above that, and the others keep Hartree–Fock's energies, which are often too deep. The rates depend strongly on those levels, so they're rougher than the peak. It's the total over all the ions that a collision gives, but leaves out excitation followed by autoionisation. Orbitals of like energies are listed together.", "on_G₀W₀'s_levels": "The same sum, on ωB97X-D3(BJ)'s orbitals in that basis, with their binding energies from PySCF's G₀W₀ (density-fitted, by analytic continuation), and with no level moved. Each estimates a band of the photoelectron spectrum, without spin–orbit coupling, though beyond about 20 eV a real band often breaks up into satellites. Levels that DFT puts deeper than 40 eV only keep DFT's energies, and are marked so. A level's make-up is Löwdin's, in the free atoms' orbitals.", "dipole_and_polarisability": "ωB97M-V without its VV10 term, in PySCF, with all electrons in x2c-TZVPPall and diffuse functions. The polarisability is the electronic part alone, from the dipole in small static fields."}, "checks_against_measurements": ["On 13 measured peak cross sections of main-group molecules (etchants, CO2 and halides of Si, Ga, Ge and Sn), BEB on Hartree–Fock's levels is off by a mean of 1.54 Å² (20.6%), and it misses the limits that were set beforehand (20% in values, 50% in their differences, and 85% of those with the right sign). Its mean signed error is -9.8%, and its largest is 3.71 Å². Its differences between related molecules are 38% off, and 10 of the 11 that are clearly not zero have the right sign. On those 13, BEB on G₀W₀'s levels is off by 22.7%, and misses the limits too. On 7 more (alcohols, oxides of nitrogen and C2H2), which are too few to judge, the two are off by 12.5% and 20.6%, or 16.1% and 19.5% with a rough value for SiMe4.", "The rates, and the cross sections away from the peak, aren't checked.", "On 240 measured photoelectron bands up to 20 eV, of 50 small closed-shell molecules with no metal (matched in order), G₀W₀ is off by a mean of 0.24 eV (1.6%) and at most 1.0 eV, which passes the limit of 3% that was set beforehand. On 58 measured first bands of closed shells, many with heavy atoms, G₀W₀ is off by a mean of 0.15 eV (1.3%) and at most 0.5 eV, which passes the limit of 3% that was set beforehand. Radicals' aren't checked.", "On 16 measured polarisabilities (of hydrides, halides, three metallocenes and OsO4), ωB97M-V is off by a mean of 0.31 Å³ (3.6%), which passes the limit of 6% that was set beforehand, as do its trends. It had no case like this one, so this counts as unchecked."], "vertical_ionisation_energy_eV": {"ωB97M-V": 13.79, "PBE0-D3(BJ)": 13.74, "r²SCAN-D4": 13.67, "B2GP-PLYP-D3(BJ)": 14.0, "CCSD(T)": 13.85}, "Hartree–Fock_orbitals_[binding_eV,kinetic_eV,electrons]": [[14.8, 63.9, 4, "moved to the ionisation energy"], [19.5, 50.1, 4], [20.2, 70.8, 2], [21.8, 74.1, 2], [40.2, 77.6, 2], [41.7, 74.9, 2], [311.8, 435.9, 2], [561.9, 794.4, 4]], "BEB_cross_section_Å²": {"15 eV": 0.0958, "20 eV": 0.517, "30 eV": 1.72, "50 eV": 3.02, "70 eV": 3.55, "100 eV": 3.76, "200 eV": 3.36, "500 eV": 2.16, "1000 eV": 1.36}, "its_peak": {"eV": 105, "Å²": 3.76}, "BEB_rate_coefficient_for_Maxwellian_electrons_m³_per_s": {"kT = 2 eV": {"value": 1.4e-17, "with_the_methods'_highest_and_lowest_ionisation_energies": [1.3e-17, 1.5e-17]}, "kT = 3 eV": {"value": 2e-16, "with_the_methods'_highest_and_lowest_ionisation_energies": [1.9e-16, 2.1e-16]}, "kT = 5 eV": {"value": 2.1e-15, "with_the_methods'_highest_and_lowest_ionisation_energies": [2e-15, 2.2e-15]}, "kT = 10 eV": {"value": 1.6e-14, "with_the_methods'_highest_and_lowest_ionisation_energies": [1.6e-14, 1.7e-14]}}, "on_G₀W₀'s_levels": {"G₀W₀_levels_[binding_eV,kinetic_eV,electrons,make-up]": [[13.9, 66.5, 4, "99% O 2p"], [18.0, 50.0, 4, "58% O 2p, 38% C 2p"], [18.2, 72.0, 2, "76% O 2p"], [19.4, 75.8, 2, "62% O 2p, 30% O 2s"], [34.3, 79.3, 2, "55% O 2s, 37% C 2p"], [35.9, 75.9, 2, "58% O 2s, 30% C 2s"], [284.7, 435.2, 2, "99% C 1s", "DFT's"], [525.1, 793.7, 4, "100% O 1s", "DFT's"]], "BEB_cross_section_Å²": {"15 eV": 0.0844, "20 eV": 0.609, "30 eV": 1.94, "50 eV": 3.35, "70 eV": 3.91, "100 eV": 4.11, "200 eV": 3.65, "500 eV": 2.33, "1000 eV": 1.47}, "its_peak": {"eV": 102, "Å²": 4.11}, "BEB_rate_coefficient_for_Maxwellian_electrons_m³_per_s": {"kT = 2 eV": 1.4e-17, "kT = 3 eV": 2.2e-16, "kT = 5 eV": 2.4e-15, "kT = 10 eV": 1.8e-14}, "agreement": "Its first level, at 13.88 eV, is 1% above ωB97M-V's vertical ionisation energy. Its peak is 9% above that on Hartree–Fock's levels, and its rate at kT = 3 eV is 7% above theirs."}, "in_ωB97M-V": {"dipole_moment_D": 0.0, "mean_polarisability_Å³": 2.55}, "atoms_in_ωB97X-D3(BJ)_Å": "C 0.000 0.000 0.000; O -1.147 0.168 0.000; O 1.147 -0.168 0.000", "run_times": ["ωB97X-D3(BJ) relaxations of a neutral species, with its vibrations, and its single points in four functionals and with spin–orbit coupling, and its ions at that structure, its Hartree–Fock orbitals and its dipole in small fields, in PySCF (3 atoms): 39 s on 4 vCPUs (AMD EPYC).", "ωB97X-D3(BJ) single points of a neutral and its cation, with the neutral's Hartree–Fock orbitals and G0W0 levels, in PySCF (3 atoms): 12 s on 4 vCPUs (AMD EPYC)."]}